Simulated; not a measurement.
{"formula": "Mg2NbPt3Bi3", "space_group": "Cc", "property": "Bader charges", "method": {"name": "r²SCAN, with Bader's analysis of the density", "program": "our DFT code", "known_error": "In our tests on over 100 crystals, our DFT code's and VASP's mean charges of an element differed by 0.01 e in the median, and by about 0.3 e at most, in perchlorates, where our DFT code's match a calculation with all the electrons."}, "notes": ["Sites are numbered by element in the order of the structure's list, and are given only where an element's atoms differ by 0.05 e or more.", "A Bader charge is not an oxidation state: in a salt it's usually smaller, and in an alloy it also counts how the atoms share the space.", "Our own script averages the atoms' charges, and gives any maximum of the density on a bond between two like atoms of a non-metal or metalloid to those atoms.", "Electrons between the atoms, as in an electride, count as an atom's unless the density has a maximum there.", "The values leave out spin–orbit coupling."], "caution": "The crystal's structure or ground state is in some doubt; see the notes after the results.", "structure": {"cell": {"a": 7.892, "b": 13.658, "c": 7.879, "beta": 109.48}, "sites": [["Mg", "4a", 0, 0.0833, 0], ["Mg", "4a", 0.0093, 0.2527, 0.5005], ["Nb", "4a", 0.0089, 0.4178, 0.0046], ["Pt", "4a", 0.3636, 0.4164, 0.123], ["Pt", "4a", 0.3884, 0.2397, 0.6231], ["Pt", "4a", 0.3943, 0.0734, 0.1389], ["Bi", "4a", 0.2436, 0.0847, 0.7579], ["Bi", "4a", 0.2598, 0.2446, 0.2494], ["Bi", "4a", 0.2663, 0.41, 0.7497]], "relaxed_in": "r²SCAN", "starting_structure": "a calculated one from the Open Quantum Materials Database"}, "values": {"mean_charges_e": {"Mg": 1.62, "Nb": 1.43, "Pt": -1.62, "Bi": 0.06}, "charges_of_unlike_sites_e": {"Pt1": -1.65, "Pt2": -1.66, "Pt3": -1.56}, "mean_basin_volumes_Å3": {"Mg": 6.5, "Nb": 16.0, "Pt": 28.7, "Bi": 28.3}}, "ground_state": {"method": "r²SCAN", "program": "our DFT code", "energy_above_hull_meV_per_atom": 39, "magnetic_order": "none"}, "notes_on_the_results": {"notes": ["The remaining notes are on the crystal's structure and ground state.", "The ground state's bands, in r²SCAN, touch or overlap only slightly, and that functional can close a real gap."]}, "run_times": {"this_property": ["Our DFT code, r²SCAN single point with Bader charges (18 atoms, 294 k-points): 65 s on 16 vCPUs (Intel Xeon)."]}}